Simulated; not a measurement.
{"material": "amorphous Zr₆₇Y₂₆Si₇ oxynitride with 36% N", "nominal_atomic_percent": {"N": 22.07, "O": 39.24, "Si": 2.71, "Y": 10.06, "Zr": 25.92}, "how_its_cells_were_made": "The learned potential PET-MAD-S 1.6 cooled 6 melts of about 100 atoms (starting temperature 3900 to 4400 K) at 87 to 290 K/ps, with its pressure corrected to DFT's, to 45% of their starting temperature, and then to 300 K in a few ps. VASP, in r²SCAN+rVV10 without spin, then relaxed each glass's atoms and volume at 0 K. Springs kept the hot anions from pairing. So fast a quench leaves more disorder than a real glass has, and the composition may really crystallise or unmix.", "cell": "Number 1 of 6. One cell's values scatter about the glass's.", "atoms_in_the_cell": {"N": 22, "O": 40, "Si": 3, "Y": 10, "Zr": 26}, "structure": {"method": "A learned potential's quench, last relaxed in r²SCAN+rVV10 by our DFT code.", "cubic_cell_side_angstrom": 11.022, "positions_angstrom": {"N": [[1.62, 1.41, 6.83], [3.61, 2.06, 2.06], [8.27, 10.35, 0.05], [5.23, 2.18, 6.25], [10.77, 10.63, 8.22], [5.41, 3.95, 0.09], [9.44, 5.69, 5.99], [0.94, 1.9, 9.43], [7.74, 10.17, 5.82], [9.0, 4.95, 9.01], [8.74, 10.3, 2.86], [10.13, 3.37, 4.42], [0.9, 6.79, 4.73], [5.78, 4.74, 7.72], [7.99, 10.68, 8.37], [8.05, 4.91, 0.83], [9.07, 2.15, 10.24], [3.94, 2.61, 8.62], [3.71, 0.64, 4.73], [4.62, 10.06, 1.39], [5.55, 5.74, 2.18], [3.25, 7.21, 7.12]], "O": [[2.76, 7.43, 1.47], [8.27, 8.02, 8.14], [8.07, 1.59, 5.34], [0.0, 7.71, 8.37], [10.94, 4.59, 1.66], [10.7, 9.62, 10.92], [2.82, 9.29, 3.43], [2.56, 10.7, 8.54], [0.23, 8.74, 2.35], [2.48, 8.45, 9.84], [6.4, 1.72, 0.74], [5.28, 0.49, 9.86], [9.83, 8.29, 5.28], [4.95, 7.49, 0.34], [2.04, 3.16, 4.19], [6.04, 1.79, 3.43], [0.36, 1.67, 2.05], [9.59, 6.52, 3.35], [4.07, 7.11, 4.1], [6.74, 2.55, 8.58], [0.33, 6.95, 0.41], [8.83, 7.43, 10.97], [4.42, 4.51, 4.9], [2.7, 3.48, 0.09], [1.94, 10.7, 0.8], [5.37, 8.42, 8.64], [5.79, 9.84, 3.91], [0.41, 4.55, 9.82], [10.65, 0.24, 5.14], [2.64, 4.99, 2.24], [8.45, 2.66, 2.27], [6.46, 6.26, 9.78], [3.41, 5.51, 9.63], [7.15, 8.28, 2.05], [2.06, 9.52, 6.16], [1.51, 4.28, 7.02], [9.88, 2.45, 7.04], [7.36, 4.51, 3.96], [5.13, 10.37, 6.72], [6.35, 7.44, 5.51]], "Si": [[5.35, 3.07, 7.72], [1.14, 0.61, 8.28], [10.24, 6.73, 4.9]], "Y": [[8.27, 3.7, 5.92], [2.62, 5.7, 5.59], [4.03, 8.94, 5.35], [0.99, 6.45, 2.5], [0.65, 9.34, 4.5], [6.69, 10.88, 1.95], [7.81, 8.65, 4.29], [9.61, 1.27, 3.5], [10.84, 0.82, 0.12], [4.34, 9.6, 10.16]], "Zr": [[4.76, 6.44, 8.43], [9.52, 6.51, 7.78], [4.45, 2.16, 10.89], [9.31, 4.41, 2.94], [0.72, 2.86, 5.75], [3.18, 11.02, 2.41], [7.43, 0.88, 9.97], [1.82, 8.53, 7.9], [2.22, 3.73, 9.05], [6.81, 9.28, 7.42], [4.17, 2.51, 4.16], [9.38, 9.4, 9.3], [6.23, 0.53, 5.15], [4.48, 8.15, 2.28], [3.61, 0.86, 6.91], [9.28, 9.02, 1.43], [10.0, 5.57, 10.96], [6.94, 6.76, 0.68], [9.26, 0.33, 6.65], [6.65, 3.55, 1.84], [10.18, 3.09, 8.96], [7.07, 4.37, 9.62], [3.92, 5.42, 0.68], [5.73, 5.83, 4.3], [1.8, 3.15, 2.01], [1.41, 8.72, 0.5]]}}, "density": {"method": "The volume that VASP's r²SCAN+rVV10 gave after the learned potential's quench.", "known_error": "It was 4% from the measured density (root mean square) in 45 oxide glasses and dense films.", "g_per_cm3": 5.32}, "thermal_conductivity": {"method": "Calculated by the harmonic theory of Allen and Feldman, in r²SCAN+rVV10 without spin, by our plane-wave PAW DFT code. That relaxed the cell's atoms again at its volume, to 0.003 eV/Å, and found its force constants by perturbation theory, at 500 eV and Γ. They were interpolated to 4×4×4 wavevectors, with the long-ranged forces of the Born charges. A mode's diffusivity sums its couplings to the others by the heat flux, and we gave that sum's delta function a Gaussian's standard deviation of 1.1 meV, which is four spacings of the lower half of the modes. The modes have Bose–Einstein statistics, and the structure is frozen at every temperature. Anharmonicity, the long free paths of sound waves, any electrons' heat and a film's interfaces are left out.", "known_error": "It usually reads low, and it failed its check on films. For about 55 bulk oxide glasses at room temperature, it gave a median 0.8 of the measured value, and 0.65 to 1.1 for eight in ten. About a quarter of those were measured as diffusivities, which we multiplied by our own heat capacities. For 19 oxide and nitride films the median was 0.8 too, but that range was 0.5 to 1.6, and it predicted the changes between one laboratory's films no better than assuming none. In–Zn and In–Ga–Zn oxides read 0.45 to 0.75, and no oxide of Hf or Zr could be checked. Other temperatures are nearly unchecked, and the cold values can be much lower still, as Si₃N₄'s was at 100 K.", "at_300_k_w_per_m_k": 0.961, "along_x_y_and_z_at_300_k_w_per_m_k": [0.96, 0.994, 0.929], "by_temperature_w_per_m_k": {"100 K": 0.49, "150 K": 0.676, "200 K": 0.807, "250 K": 0.898, "300 K": 0.961, "400 K": 1.04, "500 K": 1.08, "600 K": 1.11}}, "dielectric_response": {"method": "Perturbation theory in r²SCAN+rVV10 by our DFT code, on a shifted 2×2×2 mesh, with the ions' part from the harmonic modes at Γ. One soft mode can dominate that part in a cell.", "known_error": "These weren't themselves checked against measurements. In 356 oxide cells both constants were a median 2% above those of a method in VASP, whose static constant erred by about 25% against measured oxides. That one was 1.6 to 1.8 times too high for five of nine films with much La or Zr, and only 0.4 to 0.6 of the four highest measured constants, those of Nb₂O₅, SrTa₂O₆, LaLuO₃ and a bismuth borate.", "electronic_dielectric_constant": 5.51, "static_dielectric_constant": 29.4, "mean_born_charges_e": {"N": -3.17, "O": -2.68, "Si": 3.33, "Y": 3.9, "Zr": 4.91}}, "notes_on_the_results": {"remarks": ["2 of the 6 melts showed Bragg peaks at first, and ended amorphous only when cooled again, faster."]}, "run_times": ["r²SCAN+rVV10 relaxation, perturbation theory with a field and Allen–Feldman sums in our DFT code (101 atoms): 683 s on 16 vCPUs (AMD EPYC)."]}